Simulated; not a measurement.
{"formula": "Ce2EuS2F4", "space_group": "I4/mmm", "property": "electric field gradients and quadrupole couplings", "method": {"name": "r²SCAN", "program": "dft", "known_error": "In our tests on 74 crystals, none a known magnet or with a U, 83 quadrupole couplings lay typically 10% from the measured ones, but small ones can be far off, and in four salts with nearly degenerate d orbitals Fe's Mössbauer splittings were mostly 1.6 to 3 times too large."}, "notes": ["The gradients are for atoms at rest. Vzz is the tensor's principal value of largest size. A coupling is the size of eQVzz/h, for the isotope's tabulated quadrupole moment Q (Stone, IAEA, INDC(NDS)-0833, 2021).", "Spin–orbit coupling is left out, which can move the gradients at and beside Ce and Eu. In our tests it moved some heavy elements' by next to nothing, and Bi's in Bi₂Se₃ by over half.", "We haven't compared a gradient at Eu with measurement, so the known error doesn't cover it.", "The gradients are those of the magnetic state, whose order, uneven filling of the orbitals or slight distortion can give a site a gradient or an asymmetry that the structure's symmetry forbids. Where it makes a site's atoms differ, the largest is given. An NQR line leaves out the hyperfine field of that order, which would split it.", "The remaining notes are on the crystal's structure and ground state.", "r²SCAN leaves the 4f electron of trivalent Ce at the Fermi level, which can make an insulator a metal. A partly filled 4f shell has several states in r²SCAN, and a calculation can end in one that is up to 0.1 eV per atom above the lowest. r²SCAN can make the volume of a compound of divalent Eu 5% too small.", "r²SCAN can give a metal moments that are too large, or that the real one lacks, and can choose the wrong order."], "caution": "Some of these results are doubtful; see the notes after them.", "structure": {"cell": {"a": 4.019, "c": 19.703}, "sites": [["Ce", "4e", 0, 0, 0.343], ["Eu", "2a", 0, 0, 0], ["S", "4e", 0, 0, 0.196], ["F", "8g", 0, 0.5, 0.0716]], "relaxed_in": "r²SCAN", "starting_structure": "a calculated one, made by putting other elements into a structure from the Materials Project or the Crystallography Open Database and relaxing it with the learned potential PET-OMat"}, "values": {"sites": {"Ce": {"Vzz_1e21_V_per_m2": null}, "Eu": {"Vzz_1e21_V_per_m2": -2.59, "asymmetry": 0.2, "isotope": "151Eu", "quadrupole_coupling_size_MHz": 56.6, "highest_NQR_line_MHz": 16.8}, "S": {"Vzz_1e21_V_per_m2": -2.39, "asymmetry": 0.11, "Vzz_axis": "along c (towards a neighbouring Ce)", "isotope": "33S", "quadrupole_coupling_size_MHz": 4.01, "highest_NQR_line_MHz": 2.01}, "F": {"Vzz_1e21_V_per_m2": -1.8, "asymmetry": 0.25}}}, "ground_state": {"method": "r²SCAN", "program": "dft", "energy_above_hull_meV_per_atom": 17, "magnetic_order": "ferromagnetic", "kind_of_order_is_decided_in_this_method": false}, "notes_on_the_results": {"notes": ["In 10²¹ V/m², Vzz comes out as +3.86 (asymmetry 0.24) at Ce. That isn't given as a value, since the f shell may be partly filled, and this calculation can't be relied on for which of its orbitals are filled.", "By Löwdin's projections, S's p orbital along the axis of Vzz holds 1.61 electrons, and the two across it 1.56 each on average. These counts move charge from anions to cations, so they compare only between sites with like neighbours, and to about 0.03 electron. In our tests an imbalance of under 0.2 electron followed the gradient poorly.", "At Eu and F, a coarser mesh of k-points may change the gradient by up to a quarter, or by 0.04 × 10²¹ V/m² where it is small.", "The remaining notes are on the crystal's structure and ground state.", "The magnetic order is undecided, since the lowest states are too close to rank with confidence.", "A distortion to a lower symmetry strains the crystal by up to 0.2%, which is averaged out in the structure that is given.", "r²SCAN puts europium's filled 4f states too high, which often closes a gap, and then makes its magnetic order unreliable. In that functional the crystal's electrons nearly fill whole bands, so the real one may well be a semiconductor."]}, "run_times": {"this_property": ["r²SCAN single point with electric field gradients, 2 runs (9 atoms, spin-polarised): 82 s (1,152 k-points) and 3.7 min (2,700 k-points) on 16 vCPUs (AMD EPYC).", "r²SCAN single point (9 atoms, 576 k-points, spin-polarised): 1.9 min on 16 vCPUs (Intel Xeon).", "Together these used 1.9 vCPU-hours."]}}